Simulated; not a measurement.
{"formula": "Pd3PtAu12", "space_group": "P4/mmm", "property": "electric field gradients and quadrupole couplings", "method": {"name": "r²SCAN", "program": "dft", "known_error": "These runs use's own PAW data, which differ from the ground state's."}, "notes": ["The gradients are for atoms at rest. Vzz is the tensor's principal value of largest size. A coupling is the size of eQVzz/h, for the isotope's tabulated quadrupole moment Q (Stone, IAEA, INDC(NDS)-0833, 2021). A site's number counts its element's sites in the structure's order.", "Spin–orbit coupling is left out, which can move the gradients at and beside Pt and Au. In our tests it moved some heavy elements' by next to nothing, and Bi's in Bi₂Se₃ by over half."], "structure": {"cell": {"a": 4.064, "c": 16.312}, "sites": [["Pd", "1a", 0, 0, 0], ["Pd", "2g", 0, 0, 0.25], ["Pt", "1b", 0, 0, 0.5], ["Au", "1c", 0.5, 0.5, 0], ["Au", "1d", 0.5, 0.5, 0.5], ["Au", "2h", 0.5, 0.5, 0.2495], ["Au", "4i", 0, 0.5, 0.1249], ["Au", "4i", 0, 0.5, 0.3745]], "relaxed_in": "r²SCAN", "starting_structure": "a calculated one from the Alexandria database"}, "values": {"sites": {"Pd1": {"Vzz_1e21_V_per_m2": null}, "Pd2": {"Vzz_1e21_V_per_m2": null}, "Pt": {"Vzz_1e21_V_per_m2": null}, "Au1": {"Vzz_1e21_V_per_m2": 3.15, "asymmetry": 0.0, "Vzz_axis": "along c", "isotope": "197Au", "quadrupole_coupling_size_MHz": 41.6, "highest_NQR_line_MHz": 20.8}, "Au2": {"Vzz_1e21_V_per_m2": 6.44, "asymmetry": 0.0, "Vzz_axis": "along c", "isotope": "197Au", "quadrupole_coupling_size_MHz": 85.2, "highest_NQR_line_MHz": 42.6}, "Au3": {"Vzz_1e21_V_per_m2": 3.09, "asymmetry": 0.0, "Vzz_axis": "along c", "isotope": "197Au", "quadrupole_coupling_size_MHz": 40.9, "highest_NQR_line_MHz": 20.5}, "Au4": {"Vzz_1e21_V_per_m2": 3.04, "asymmetry": 0.05, "Vzz_axis": "at right angles to c", "isotope": "197Au", "quadrupole_coupling_size_MHz": 40.2, "highest_NQR_line_MHz": 20.1}, "Au5": {"Vzz_1e21_V_per_m2": 4.9, "asymmetry": 0.1, "Vzz_axis": "at right angles to c", "isotope": "197Au", "quadrupole_coupling_size_MHz": 64.8, "highest_NQR_line_MHz": 32.4}}}, "ground_state": {"method": "r²SCAN", "program": "dft", "energy_above_hull_meV_per_atom": 13, "magnetic_order": "none"}, "notes_on_the_results": {"notes": ["In 10²¹ V/m², Vzz comes out as +0.08 (asymmetry 0.00) at Pd1, +0.09 (asymmetry 0.00) at Pd2 and +0.29 (asymmetry 0.00) at Pt. That isn't given as a value, since it changes much with the k-points.", "By Löwdin's projections in the DFT code, Au1's d orbitals hold 9.76 electrons, and dxy + dx²−y² − (dxz + dyz)/2 − dz² is +0.01, with z along the axis of Vzz; Au2's d orbitals hold 9.74 electrons, and dxy + dx²−y² − (dxz + dyz)/2 − dz² is −0.01, with z along the axis of Vzz; Au5's d orbitals hold 9.75 electrons, and dxy + dx²−y² − (dxz + dyz)/2 − dz² is 0.00, with z along the axis of Vzz. These counts move charge from anions to cations, so they compare only between sites with like neighbours, and to about 0.03 electron. A positive imbalance makes Vzz more positive, but uneven p orbitals, which aren't counted, often outweigh it.", "The gradient at Au1, Au2, Au3, Au4 and Au5 is less sure than the known error says. Those of linear gold(I) were 11 to 38% too small, and those of square-planar gold(III) up to 1.9 mm/s off, most of all where the measured one is near zero."]}, "run_times": {"this_property": ["r²SCAN single point with electric field gradients (16 atoms, 676 k-points): 1.7 min on 4 vCPUs (Intel Xeon).", "r²SCAN single point with electric field gradients on a coarser k-mesh as a check (16 atoms, 324 k-points): 38 s on 4 vCPUs (Intel Xeon).", "r²SCAN single point (16 atoms, 768 k-points): 56 s on 16 vCPUs (Intel Xeon).", "Together these used 24 vCPU-minutes."]}}